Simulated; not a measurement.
{"formula": "Cs2KIrCl6", "space_group": "Fm-3m", "property": "electric field gradients and quadrupole couplings", "method": {"name": "r²SCAN+rVV10", "program": "dft", "known_error": "In our tests on 74 crystals, 83 quadrupole couplings of various elements lay typically 10% from the measured ones, and within 25% four times in five, though small ones can be far off."}, "notes": ["The gradients are for atoms at rest. Vzz is the tensor's principal value of largest size. A coupling is the size of eQVzz/h, for the isotope's tabulated quadrupole moment Q (Stone, IAEA, INDC(NDS)-0833, 2021).", "Spin–orbit coupling is left out, which can move the gradients at and beside Ir. In our tests it moved some heavy elements' by next to nothing, and Bi's in Bi₂Se₃ by over half.", "The remaining notes are on the crystal's structure and ground state.", "In our tests on compounds of Rh, Ir, Pd, Pt or Au with oxygen or a halogen, the gap in r²SCAN+rVV10 was typically 30 to 50% narrower than HSE06's, which may itself be too wide.", "With spin–orbit coupling a gap in r²SCAN+rVV10 is usually too narrow, so it needn't be nearer the real one than the gap without."], "values": {"sites": {"Cs": {"Vzz_1e21_V_per_m2": 0.0}, "K": {"Vzz_1e21_V_per_m2": 0.0}, "Ir": {"Vzz_1e21_V_per_m2": 0.0}, "Cl": {"Vzz_1e21_V_per_m2": 18.7, "asymmetry": 0.0, "Vzz_axis": "along ⟨100⟩ (towards a neighbouring Ir)", "isotope": "35Cl", "quadrupole_coupling_size_MHz": 37.0, "highest_NQR_line_MHz": 18.5}}}, "structure": {"cell": {"a": 10.533}, "sites": [["Cs", "8c", 0.25, 0.25, 0.25], ["K", "4a", 0, 0, 0], ["Ir", "4b", 0.5, 0.5, 0.5], ["Cl", "24e", 0.2768, 0, 0]], "relaxed_in": "r²SCAN+rVV10", "starting_structure": "a calculated one from the Open Quantum Materials Database"}, "ground_state": {"method": "r²SCAN+rVV10", "program": "dft", "energy_above_hull_meV_per_atom": 0, "magnetic_order": "none"}, "notes_on_the_results": {"notes": ["Among the atoms of Cl, Vzz lies along 3 different directions.", "By Löwdin's projections, Cl's p orbital along the axis of Vzz holds 1.63 electrons, and the two across it 1.91 each on average. These counts move charge from anions to cations, so they compare only between sites with like neighbours, and to about 0.03 electron. In our tests such counts followed large changes of a gradient, but not always those of about 10%."]}, "run_times": {"this_property": ["r²SCAN+rVV10 single point with electric field gradients (10 atoms, 5×5×5 k-mesh): 22 s on 4 vCPUs (Intel Xeon).", "r²SCAN+rVV10 single point (10 atoms, 5×5×5 k-mesh): 19 s on 4 vCPUs (Intel Xeon).", "Together these used 2.7 vCPU-minutes."]}}